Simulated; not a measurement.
{"formula": "SrPt3Al2", "space_group": "P6/mmm", "property": "vacancy", "of": {"defect": "Sr vacancy", "charge": 0}, "method": {"name": "r²SCAN supercell, relaxed in a fixed cell", "program": "dft", "known_error": "In 25 pure metals the vacancy's energy was 0.3 eV from the measured one on average and up to 1.1 eV off; no alloy or metallic compound was checked, and of magnetic compounds only two oxides, whose O vacancies were 0.3 and 0.9 eV too high."}, "notes": ["It is in a supercell of 54 atoms that repeats every 9.9 Å.", "In the compound the chemical potential of Sr is at most its element's, and wherever it is lower, the vacancy costs less by as much.", "The values leave out spin–orbit coupling."], "structure": {"cell": {"a": 5.69, "c": 3.902}, "sites": [["Sr", "1a", 0, 0, 0], ["Pt", "3g", 0.5, 0, 0.5], ["Al", "2c", "1/3", "2/3", 0]], "relaxed_in": "r²SCAN", "starting_structure": "a measured one from the Crystallography Open Database"}, "values": {"formation_energy_with_its_atom_put_in_its_element_eV": 3.1, "the_same_with_no_atom_moved_eV": 3.81, "element_as": "fcc Sr (space group Fm-3m, ferromagnetic in r²SCAN, unlike the real metal; the moments lower that metal by about 8 meV per Sr atom)", "change_of_net_moment_muB": 0.0}, "ground_state": {"method": "r²SCAN", "program": "dft", "energy_above_hull_meV_per_atom": 0, "magnetic_order": "none"}, "notes_on_the_results": {"notes": ["Relaxing moves the nearest atoms: 6 Al by 0.25 Å inwards; 12 Pt by 0.07 Å outwards; 2 Sr by 0.23 Å inwards.", "A learned potential (PET-OMat) gave DFT its first guess, and found no other low minimum by pushing the atoms around this vacancy."]}, "run_times": {"this_property": ["The learned potential PET-OMat, relaxations of a supercell with a vacancy (53 atoms, 1 defect position): 38 s on 16 vCPUs (AMD EPYC).", "r²SCAN relaxation in a fixed cell, 2 runs (3×3×3 k-mesh): 20 s (53 atoms, 3 steps) and 23 s (54 atoms, 4 steps) on 16 vCPUs (AMD EPYC).", "r²SCAN single point, 4 runs (53 atoms): from 14 s (3×3×3 k-mesh) to 41 s (180 k-points) on 16 vCPUs (AMD EPYC), summing to 1.9 min.", "r²SCAN single point, 2 runs (6 atoms): 4 s (243 k-points) and 7 s (1,620 k-points) on 4 vCPUs (AMD EPYC).", "Together these used 52 vCPU-minutes.", "Its runs, timed or not, include those on the perfect crystal, but not any shared ones behind its element's energy."]}}